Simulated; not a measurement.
{"title": "H₂O adding across the Si–N back bond (to *NH) of (*N)₂(*NH)Si(OH), on β-Si₃N₄(0001) with 6.0 NH₂ and 6.0 NH per nm²", "sort": "addition across a back bond", "process": "chemical etching, by neutral molecules or atoms in a vacuum, with no ions, light or solvent", "equation": "(*N)₂(*NH)Si(OH) + H₂O(g) → (*N)₂Si(OH)₂···*NH₂", "notation": "A star marks an atom that is bound to the rest of the solid, a dot a dangling bond, and (g) one molecule or atom in the gas.", "surface": "β-Si₃N₄(0001) with 6.0 NH₂ and 6.0 NH per nm². On the reacting Si atom, OH took the place of NH₂.", "molecules": ["H₂O, water"], "series": [{"series": "A molecule breaks one of a surface atom's bonds (the proton's relay: none; the surface: β-Si₃N₄(0001) with 6.0 NH₂ and 6.0 NH per nm²; the site: 1; the bond: to *NH (a back bond); the atom's end groups: (OH); the atom's bonds to the solid: 3)", "what_changes": "the etchant", "here": "H₂O"}, {"series": "A molecule breaks one of a surface atom's bonds (the etchant: H₂O; the surface: β-Si₃N₄(0001) with 6.0 NH₂ and 6.0 NH per nm²; the site: 1; the bond: to *NH (a back bond); the atom's end groups: (OH); the atom's bonds to the solid: 3)", "what_changes": "the proton's relay", "here": "none"}, {"series": "A molecule breaks one of a surface atom's bonds (the etchant: H₂O; the proton's relay: none; the surface: β-Si₃N₄(0001) with 6.0 NH₂ and 6.0 NH per nm²; the site: 1; the atom's end groups: (OH); the atom's bonds to the solid: 3; the kind of bond: one to the solid)", "what_changes": "the bond", "here": "to *NH (a back bond)"}, {"series": "A molecule breaks one of a surface atom's bonds (the etchant: H₂O; the proton's relay: none; the surface: β-Si₃N₄(0001) with 6.0 NH₂ and 6.0 NH per nm²; the site: 1; the bond: to *NH (a back bond); the atom's bonds to the solid: 3)", "what_changes": "the atom's end groups", "here": "(OH)"}, {"series": "A molecule breaks one of a surface atom's bonds (the etchant: H₂O; the proton's relay: none; the atom's end groups: (OH); the atom's bonds to the solid: 3; the kind of bond: one to the solid)", "what_changes": "the surface and its site, and where an atom has unlike bonds the one that breaks", "here": "β-Si₃N₄(0001) with 6.0 NH₂ and 6.0 NH per nm²; site 1; (*N)₂(*NH)Si(OH); bond to *NH (a back bond)"}, {"series": "A molecule breaks one of a surface atom's bonds (the etchant: H₂O; the proton's relay: none; the surface: β-Si₃N₄(0001) with 6.0 NH₂ and 6.0 NH per nm²; the site: 1; the atom's end groups at first: (OH); the kind of bond: one to the solid; the earlier steps' gas: H₂O)", "what_changes": "the number of earlier steps on that atom, and where an atom has unlike bonds the one that breaks", "here": "0, (*N)₂(*NH)Si(OH), bond to *NH (a back bond)"}], "method": {"slab": "The slab was cut from the bulk crystal, with five atomic planes. Its lowest layers are held at the bulk's places, and their cut bonds are capped with H. Its top was annealed with the learned potential PET-MAD-S 1.6, and r²SCAN+rVV10 then chose among several forms. For this record DFT relaxed all but the 60 held atoms of the slab's 158 (Si₄₅N₆₈H₄₄O), in a periodic cell of 13.16 by 13.16 Å at 120° (1.50 nm²) that is 25 Å high. The cell's sides and the held atoms' places were set beforehand, with our DFT code, another plane-wave PAW code.", "dft": "Plane-wave PAW DFT in VASP 6.6.1, with a cutoff of 500 eV, the Γ point alone, Gaussian smearing of 0.01 eV and a dipole correction. Each gas is one molecule in a box, at the same cutoff. The PAW datasets are VASP's H_GW, N_GW_new, O_GW_new and Si, whose projectors are applied in real space on slabs. Structures were converged on r²SCAN+rVV10's own forces, to 0.03 eV/Å unless a doubt says otherwise, by our optimiser, in which a learned potential only chooses the next point. Each energy is then a single point from a fresh start, with its total moment held at a whole number. Where a closed shell on a slab had orbitals that polarise easily, or a narrow gap, a start with opposed moments was tried too, and a triplet if that won, if the gap was narrow or, in r²SCAN+rVV10, if one atom had filled and empty levels close together. A molecule with a small gap was tried at other total moments. Other methods began from r²SCAN+rVV10's moments, and on a slab kept an open shell's total. The lowest state is given, and that search can miss a lower one. The values in HSE06-D3(BJ), rev-vdW-DF2 and RPBE are such single points on r²SCAN+rVV10's structures, and not those methods' own minima or saddles. RPBE has no dispersion term, so can put a state that dispersion binds, as it does a large adsorbed molecule, far too high. Short launches in RPBE start each run, seed its spins, and print the charges of r²SCAN+rVV10's orbitals, which they then hold still. Their energies and forces, of which VASP can warn, aren't used. HSE06's exact exchange is on VASP's coarser grid (PRECFOCK = Fast), which by an estimate puts about 1% of such cases off by 0.02 to 0.05 eV, or over 10% of a small value.", "search": "Paths were searched with the potential PET-MAD (PET-MAD-S 1.6, learned from r²SCAN without spin), with D3(BJ) added. From 1 choice of reacting atoms it relaxed 160 poses with the bonds half made, tried to climb from 10 of them to saddles, and drove the bonds from 42 other starts, and found 3 paths, repeats included. 2 of the lowest paths were then tried in DFT. The record gives one that runs downhill from the gas if there is one, and otherwise the lowest, preferring those without side reactions. Each saddle has a negative curvature in DFT, and was followed down on both sides. A lower path, or another reaction altogether, may exist. Any barrier between the gas and the path's start wasn't searched for in DFT. Beside those counts, a second search from 24 new starts, with another learned potential, offered DFT no further path. The lowest product was also sought by a second search, from new starts.", "clusters": "A value “on a cluster” is the slab's in HSE06-D3(BJ), plus the named method's less HSE06-D3(BJ)'s on H11N3O2Si2, which is cut from each structure around the reacting atoms, with H on its 7 cut bonds. A gas is its own cluster. Those runs are PySCF's, all-electron and scalar-relativistic (X2C), with density fitting and no counterpoise correction. The functionals are in x2c-TZVPPall with added diffuse functions, and the VV10 and rVV10 terms are evaluated on densities that were converged without them. CCSD(T) is on restricted Hartree–Fock orbitals in x2c-TZVPPall, with a frozen core, and without the empty natural orbitals that MP2 and HSE06 hardly fill. MP2 adds those orbitals and the step to x2c-QZVPPall with diffuse functions, without extrapolating. Whatever the cluster leaves out, such as most of a molecule's binding by dispersion, stays the hybrid's. As a test of the cut, the change from r²SCAN+rVV10 to HSE06-D3(BJ) in the barrier differs by 0.03 eV between cluster and slab, or 2% of that value. In six steps of deposition, ωB97M-V's values on a cluster lay a mean 0.07 eV (6%) from its values on the whole slab in our DFT code, mostly binding more, and 0.19 eV (25%) for one adsorption.", "zero_point_terms": "They are harmonic, from the vibrations of 11 atoms at and around the reacting bonds, with all the others held. DFT's are from central differences of 0.03 Å, which soften the turning of an X–H, so that a free H₂'s or HF's reads up to about 200i cm⁻¹. "}, "known_errors": ["Where 17 saddles from the same search were set against experiments, mostly for small molecules on silicon and metals, r²SCAN+rVV10's energy from the gas was off by 0.38 eV on average (70% of their mean size), and too low in 16. Against seven measured activation energies of eliminations from silanes, halodisilanes and germanes in the gas, r²SCAN+rVV10 with zero-point terms was off by 0.18 eV on average (8%), and missed our mark on the changes between like reactions (0.28 eV off, or about 100% of their mean size). On those molecules ωB97M-V (7%) and CCSD(T) (5%) met our marks. The highest step of one atom's removal didn't predict the measured activation energies of eight whole etches of Si and SiO₂, and missed our mark. Three of those, all by halogens or their atoms, had a stage for which no path to a stable product was found, and the other five were off by 0.8 eV on average (about 80%). These checks, and any counts of repeated searches, are from calculations in our DFT code, another code. The quickest 26 of 28 steps that were searched afresh in both codes had the same sort of outcome, though in one a search found only a part of the path. Their r²SCAN+rVV10 barriers and other energies differed by a mean 0.018 eV (under 2%), and by at most 0.05 eV but for two reaction energies (0.13 and 0.28 eV), whose searches probably found different products. The other 2 weren't compared.", "In a random 44 steps with a whole barrier, a harder search from another seed moved that by a mean 0.04 eV (3%), and lowered no highest saddle by over 0.05 eV, but in two it found only a barrier 0.3 or 0.5 eV (5 or 48%) higher. Of eight with a partial or stray path, it lowered one by 1.05 eV (75% of those barriers' mean). Of 11 with no barrier, it gave a saddle in one. ", "Energies are electronic ones, extrapolated to no smearing, with no zero-point, thermal or entropy terms and no spin–orbit coupling. They hold for this slab and coverage, and the slab's size wasn't varied for this case."], "doubts": ["The crystal's own narrow channels run straight through the slab, to its held back."], "reacting_bonds": {"mechanism_searched": "The reacting Si atom gains OH, and its N gains H. The learned potential found no product in which those two stay apart, so they may keep a dative bond (···).", "site_and_mechanism": "directly", "bonds_to_form": ["Si85–O159", "N99–H160"], "bonds_to_break": ["O159–H160"], "bonds_free_to_break_or_stay": ["Si85–N99"]}, "outcome": "One saddle was found on the path.", "values": [{"quantity": "barrier", "definition": "The energy of the saddle less that of the adsorbed complex. The path itself starts 0.16 eV above the latter, and no barrier between those two was calculated.", "eV": {"r²SCAN+rVV10": 1.99, "CCSD(T) on a cluster": 2.21, "HSE06-D3(BJ)": 2.09, "rev-vdW-DF2": 1.96, "RPBE": 2.39, "ωB97M-V on a cluster": 2.14}, "agreement": "The slab's 3 methods with dispersion span 0.13 eV, or 7% of r²SCAN+rVV10's value.", "zero_point_term_to_add_eV": {"r²SCAN+rVV10": -0.04}}, {"quantity": "saddle's energy from the gas", "definition": "The energy of the saddle less that of the reactants apart. It's negative where the saddle lies below the gas's level.", "eV": {"r²SCAN+rVV10": 1.43, "CCSD(T) on a cluster": 1.7, "HSE06-D3(BJ)": 1.56, "rev-vdW-DF2": 1.43, "RPBE": 2.14, "ωB97M-V on a cluster": 1.62}, "agreement": "The slab's 3 methods with dispersion agree on the sign, and span 0.13 eV, or 9% of r²SCAN+rVV10's value. RPBE, without dispersion, has the same sign as r²SCAN+rVV10.", "zero_point_term_to_add_eV": {"r²SCAN+rVV10": 0.05}}, {"quantity": "reverse barrier", "definition": "The energy of the saddle less that of the path's end.", "eV": {"r²SCAN+rVV10": 0.47, "CCSD(T) on a cluster": 0.61, "HSE06-D3(BJ)": 0.49, "rev-vdW-DF2": 0.45, "RPBE": 0.41, "ωB97M-V on a cluster": 0.57}, "agreement": "The slab's 3 methods with dispersion span 0.04 eV, or 9% of r²SCAN+rVV10's value.", "zero_point_term_to_add_eV": {"r²SCAN+rVV10": -0.11}}, {"quantity": "adsorption energy", "definition": "The energy of the adsorbed complex less that of the reactants apart. It's negative where the gas binds, before it reacts. Only places near the reacting sites were searched.", "eV": {"r²SCAN+rVV10": -0.56, "CCSD(T) on a cluster": -0.51, "HSE06-D3(BJ)": -0.53, "rev-vdW-DF2": -0.53, "RPBE": -0.25, "ωB97M-V on a cluster": -0.52}, "agreement": "The slab's 3 methods with dispersion agree on the sign, and span 0.03 eV, or 5% of r²SCAN+rVV10's value. RPBE, without dispersion, has the same sign as r²SCAN+rVV10.", "zero_point_term_to_add_eV": {"r²SCAN+rVV10": 0.08}}, {"quantity": "reaction energy", "definition": "The energy of the path's end less that of the reactants apart. It's negative where the step releases energy. The product is the minimum in which this path ends, and may not be the lowest.", "eV": {"r²SCAN+rVV10": 0.96, "CCSD(T) on a cluster": 1.08, "HSE06-D3(BJ)": 1.08, "rev-vdW-DF2": 0.98, "RPBE": 1.73, "ωB97M-V on a cluster": 1.05}, "agreement": "The slab's 3 methods with dispersion agree on the sign, and span 0.12 eV, or 13% of r²SCAN+rVV10's value. RPBE, without dispersion, has the same sign as r²SCAN+rVV10.", "zero_point_term_to_add_eV": {"r²SCAN+rVV10": 0.16}}], "rate_constants": {"about": "log₁₀ of rates in s⁻¹ over one saddle at one site, by harmonic transition-state theory. Each takes its method's energies, and r²SCAN+rVV10's quantum vibrations of the atoms that the zero-point terms cover, with those under 50 cm⁻¹ raised to that. The spread is that of the methods with dispersion. It isn't the whole error, since tunnelling, other paths, anharmonic motion and the other atoms' entropy are left out. None is given where a barrier is too low for the theory, or from a molecule that the method binds by under 3kT. They haven't been checked against measurements, and aren't rates of growth or etching.", "tables": [{"of": "From the gas over the saddle. It's for a free site and an ideal gas at 1 Torr, and holds while adsorbed molecules mostly desorb again. None is given where they would mostly fill the site.", "rates": [{"celsius": 25, "log10_per_second": {"r²SCAN+rVV10": -22.7, "CCSD(T) on a cluster": -27.1, "HSE06-D3(BJ)": -24.9, "rev-vdW-DF2": -22.6, "RPBE": -34.7, "ωB97M-V on a cluster": -25.8}, "spread_in_decades": 4.5}, {"celsius": 250, "log10_per_second": {"r²SCAN+rVV10": -12.1, "CCSD(T) on a cluster": -14.7, "HSE06-D3(BJ)": -13.4, "rev-vdW-DF2": -12.1, "RPBE": -19.0, "ωB97M-V on a cluster": -13.9}, "spread_in_decades": 2.6}, {"celsius": 600, "log10_per_second": {"r²SCAN+rVV10": -6.4, "CCSD(T) on a cluster": -8.0, "HSE06-D3(BJ)": -7.2, "rev-vdW-DF2": -6.4, "RPBE": -10.5, "ωB97M-V on a cluster": -7.5}, "spread_in_decades": 1.6}]}, {"of": "From the adsorbed complex over the saddle. The molecule can desorb instead, so this doesn't rank gases by how readily they react.", "rates": [{"celsius": 25, "log10_per_second": {"r²SCAN+rVV10": -21.2, "CCSD(T) on a cluster": -24.9, "HSE06-D3(BJ)": -22.9, "rev-vdW-DF2": -20.6, "RPBE": -28.0, "ωB97M-V on a cluster": -23.8}, "spread_in_decades": 4.3}, {"celsius": 250, "log10_per_second": {"r²SCAN+rVV10": -7.1, "CCSD(T) on a cluster": -9.2, "HSE06-D3(BJ)": -8.1, "rev-vdW-DF2": -6.8, "RPBE": -11.0, "ωB97M-V on a cluster": -8.6}, "spread_in_decades": 2.4}, {"celsius": 600, "log10_per_second": {"r²SCAN+rVV10": 0.3, "CCSD(T) on a cluster": -0.9, "HSE06-D3(BJ)": -0.2, "rev-vdW-DF2": 0.5, "RPBE": null, "ωB97M-V on a cluster": -0.5}, "spread_in_decades": 1.4}]}, {"of": "Backwards from the path's end over the saddle.", "rates": [{"celsius": 25, "log10_per_second": {"r²SCAN+rVV10": 6.8, "CCSD(T) on a cluster": 4.4, "HSE06-D3(BJ)": 6.5, "rev-vdW-DF2": 7.2, "RPBE": 7.7, "ωB97M-V on a cluster": 5.1}, "spread_in_decades": 2.8}, {"celsius": 250, "log10_per_second": {"r²SCAN+rVV10": 9.6, "CCSD(T) on a cluster": 8.3, "HSE06-D3(BJ)": 9.5, "rev-vdW-DF2": 9.9, "RPBE": 10.2, "ωB97M-V on a cluster": 8.7}, "spread_in_decades": 1.6}, {"celsius": 600, "log10_per_second": {"r²SCAN+rVV10": 11.2, "CCSD(T) on a cluster": 10.4, "HSE06-D3(BJ)": 11.1, "rev-vdW-DF2": 11.3, "RPBE": 11.5, "ωB97M-V on a cluster": 10.6}, "spread_in_decades": 0.9}]}]}, "notes": ["A separate search over sites and conformers found no product of this equation alone that lies more than 0.05 eV below this path's."], "states": {"about": "All of these are r²SCAN+rVV10's, unless a key names another method. An atom's number is its place in the cell, and a bonded neighbour is any atom within about 1.3 times the sum of the covalent radii, which at a saddle can be a mere contact. Energies count from the surface before the step, with any arriving gas far away. An imaginary wavenumber is from DFT's curvature along a direction that the optimiser's model gave, so its size is roughly a lower limit. Stiff vibrations are the harmonic ones above 1300 cm⁻¹, of the atoms around the reacting bonds alone. A slab's gap and edges are those of the whole thin slab at its k-points, surface states and underside included, so they aren't the material's own. Where a molecule has no bound empty level, its LUMO is a state of its box. The dipole is the whole cell's, and is positive where its positive end is on top. Bader's charges are from VASP's smooth valence density, in basins that critic2 found, and in tests lay up to 0.23 e from those of our DFT code (about 6% of Si's, and 10% of H's). ", "in_order": [{"state": "the surface before the step", "is": "a minimum", "lengths_Å": {"Si85–N99": 1.71}, "stiff_vibrations_per_cm": [3390, 3432], "bonded_neighbours_Å": {"Si85": "O157 1.64, N99 1.71, N94 1.72, N79 1.74", "N99": "H132 1.02, Si85 1.71, Si72 1.71"}, "bader_charges_e": {"Si85": 3.13, "N99": -2.02}, "gap_eV": {"r²SCAN+rVV10": 3.91, "HSE06-D3(BJ)": 4.39}, "band_edges_from_the_vacuum_eV": {"r²SCAN+rVV10": {"highest_filled": -4.49, "lowest_empty": -0.58}, "HSE06-D3(BJ)": {"highest_filled": -5.08, "lowest_empty": -0.69}}, "dipole_e_Å": 0.55, "angles_deg": {"Si85–N99–Si72": 128}}, {"state": "the arriving gas", "is": "a molecule of H₂O", "lengths_Å": {"O159–H160": 0.96}, "stiff_vibrations_per_cm": [1629, 3778, 3882], "bonded_neighbours_Å": {"O159": "H160 0.96, H161 0.96", "H160": "O159 0.96"}, "bader_charges_e": {"O159": -1.25, "H160": 0.62}, "homo_lumo_gap_eV": {"r²SCAN+rVV10": 7.19, "HSE06-D3(BJ)": 7.95}}, {"state": "the adsorbed complex", "is": "a minimum off the path, the lowest that was found with the gas whole, which may lie at another site", "energy_eV": -0.56, "lengths_Å": {"O159–H160": 0.98, "H160–O157": 1.86, "O159–H143": 2.27}, "stiff_vibrations_per_cm": [1650, 3350, 3364, 3521, 3838], "bonded_neighbours_Å": {"H143": "N139 1.02", "O157": "H158 0.98, Si85 1.66", "O159": "H161 0.96, H160 0.98", "H160": "O159 0.98"}, "bader_charges_e": {"H143": 0.47, "O157": -1.51, "O159": -1.29, "H160": 0.66, "sum over the atoms from the gas": -0.01}, "gap_eV": {"r²SCAN+rVV10": 3.84, "HSE06-D3(BJ)": 4.28}, "dipole_e_Å": 0.62}, {"state": "the path's start", "is": "a minimum", "energy_eV": -0.4, "lengths_Å": {"Si85–O159": 3.71, "N99–H160": 3.31, "O159–H160": 0.98, "Si85–N99": 1.72}}, {"state": "the saddle", "is": "a saddle", "energy_eV": 1.43, "lengths_Å": {"Si85–O159": 2.24, "N99–H160": 1.08, "O159–H160": 1.46, "Si85–N99": 1.85}, "angles_deg": {"H160–O159–Si85": 65, "N99–Si85–O159": 70, "O159–H160–N99": 138, "Si85–N99–H160": 86}, "imaginary_wavenumber_per_cm": 314, "stiff_vibrations_per_cm": [1556, 2454, 3191, 3545, 3680], "bonded_neighbours_Å": {"Si85": "O157 1.68, O159 2.24, N94 1.75, N79 1.76, N99 1.85", "N99": "H132 1.03, H160 1.08, Si72 1.77, Si85 1.85", "O159": "H161 0.97, Si85 2.24", "H160": "N99 1.08"}, "bader_charges_e": {"Si85": 3.1, "N99": -1.9, "O159": -1.4, "H160": 0.56, "sum over the atoms from the gas": -0.2}, "gap_eV": {"r²SCAN+rVV10": 3.97, "HSE06-D3(BJ)": 4.48}, "dipole_e_Å": 0.45}, {"state": "the path's end", "is": "a minimum", "energy_eV": 0.96, "lengths_Å": {"Si85–O159": 1.76, "N99–H160": 1.03, "O159–H160": 2.03, "Si85–N99": 1.89}, "stiff_vibrations_per_cm": [1643, 3174, 3192, 3445, 3809], "bonded_neighbours_Å": {"Si85": "O157 1.73, O159 1.76, N79 1.80, N94 1.83, N99 1.89", "N99": "H132 1.03, H160 1.03, Si72 1.78, Si85 1.89", "O159": "H161 0.98, Si85 1.76", "H160": "N99 1.03"}, "bader_charges_e": {"Si85": 3.14, "N99": -1.82, "O159": -1.49, "H160": 0.51, "sum over the atoms from the gas": -0.34}, "gap_eV": {"r²SCAN+rVV10": 3.82, "HSE06-D3(BJ)": 4.31}, "dipole_e_Å": 0.6}]}, "structures": {"about": "Positions in Å of the reacting groups and the atoms that hold them, with the vacuum along +z. The minima and saddles are r²SCAN+rVV10's. The slab is periodic in its plane, so two bonded atoms may be printed a cell apart.", "the path's start": "Si72 -1.15 2.41 11.56; N79 1.96 1.39 11.55; Si85 1.55 2.21 13.02; N94 2.19 3.81 13.12; N99 -0.15 2.43 12.96; H132 -0.42 3.21 13.57; O157 2.10 1.45 14.35; O159 0.37 0.03 15.77; H160 -0.52 0.28 15.45; H161 0.48 -0.88 15.41", "the saddle": "Si72 -1.19 2.43 11.52; N79 1.92 1.35 11.60; Si85 1.62 2.13 13.15; N94 2.18 3.78 13.11; N99 -0.19 2.51 12.98; H132 -0.46 3.31 13.57; O157 2.60 1.62 14.41; O159 0.42 0.61 14.27; H160 -0.36 1.60 13.54; H161 0.71 -0.19 13.81", "the path's end": "Si72 -1.21 2.45 11.51; N79 1.90 1.35 11.62; Si85 1.47 2.00 13.24; N94 2.11 3.71 13.12; N99 -0.30 2.65 13.02; H132 -0.43 3.60 13.38; O157 2.63 1.70 14.49; O159 0.54 0.67 13.90; H160 -0.87 2.11 13.69; H161 1.08 -0.14 13.78"}, "run_times": ["relaxations with the learned potential PET-MAD and D3(BJ) (158 atoms): 111 s on 8 vCPUs (AMD EPYC).", "search for the lowest product with the learned potential PET-MAD and D3(BJ), 2 runs (161 atoms): 556 to 998 s each on 16 vCPUs (AMD EPYC).", "search for the step's paths with the learned potential PET-MAD and D3(BJ) (161 atoms): 11,172 s on 16 vCPUs (AMD EPYC).", "starts for a second search with the learned potential PET-MAD and D3(BJ) (161 atoms): 307 s on 8 vCPUs (AMD EPYC).", "searches for saddles and their ends with a learned potential, and not DFT (161 atoms): 167 s on one shared H100.", "first guesses at the step's saddles with the learned potential PET-MAD and D3(BJ) (161 atoms): 467 s on 16 vCPUs (AMD EPYC).", "relaxations with a learned potential, and not DFT (161 atoms): 36 s on one shared H100.", "checks of the proposed structures with the learned potential PET-MAD and D3(BJ) (161 atoms): 24 s on 8 vCPUs (AMD EPYC).", "single points of a molecule or a capped cluster in HSE06-D3(BJ), ωB97M-V, r²SCAN+rVV10, in a triple-zeta basis, in PySCF, 5 runs (3 to 18 atoms): 12 to 301 s each on 8 vCPUs (AMD EPYC).", "CCSD(T) of a molecule or a capped cluster in a triple-zeta basis, with MP2 in a quadruple-zeta one, in PySCF, 2 runs (3 to 15 atoms): 6 to 176 s each on 8 vCPUs (AMD EPYC).", "CCSD(T) of a molecule or a capped cluster in a triple-zeta basis, with MP2 in a quadruple-zeta one, in PySCF, 3 runs (18 atoms): 222 to 433 s each on 16 vCPUs (AMD EPYC)."]}